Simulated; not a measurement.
{"property": "capture of carriers at a defect's level", "host": "wurtzite GaN", "formula": "GaN", "space_group": "P6_3mc", "defect": "As on a site of N next to a vacancy of N", "symbol": "As_N–v_N", "level": "(+2/+1)", "series": ["Capture at the levels of As_N–v_N in wurtzite GaN", "Capture at the (+2/+1) level of As_N in wurtzite GaN, alone and with a neighbouring defect", "Capture at the (+2/+1) level of v_N in wurtzite GaN, alone and with a neighbouring defect"], "method": "Every value is calculated by DFT, and not measured, in our plane-wave PAW DFT code. Each is under its method's name: the screened hybrid HSE06; DD-r²SCAN, which is r²SCAN with a share of 1/ε∞ = 0.184 of unscreened exact exchange; the middle-range hybrid HISS; or plain r²SCAN, whose gap is too narrow. The cell has 156 sites, on r²SCAN's lattice, with one mean-value k-point and smooth cutoffs centred on 480 eV (HSE06 and HISS) and 510 eV (DD-r²SCAN and r²SCAN). Each charge's start came from a search of many sites, shapes and spins in r²SCAN and HSE06, on an earlier build. HSE06 relaxed those starts. To find two states that a downhill path joins, one charge's structure is then given the other charge and relaxed. Each method relaxed both states at those spins, and followed each along the line through the minima, with closed shells kept unpolarised. Lower electronic states were searched for at both minima's structures, and not at the other points. The points take a looser SCF tolerance than the default, which moved a test's energy by under 0.2 meV. Where the carrier leaves its orbital on the defect, the difference of the two curves is extended as a straight line. Levels have Kumagai and Oba's correction (Phys. Rev. B 89, 195205), and count from that method's own band edges. The ions beyond the cell are added, as a second vibration that a point charge displaces, to the relaxation energies, Huang–Rhys factors, light, barriers and cross-sections. Cross-sections follow Alkauskas, Yan and Van de Walle (Phys. Rev. B 90, 075202), on each method's anharmonic curves. All take HSE06's electron–phonon coupling with the bands within 26 meV of the edge, uncorrected for the cell's charge, and a point charge's Sommerfeld factor at HSE06's harmonic mean mass. That analysis is by our own code. There is no spin–orbit coupling, dispersion term, vibrational entropy or narrowing of the gap by vibrations.", "lab_check": {"result": "This kind missed most of the marks that were set before it was compared with measurements. Only its levels passed. The figures are HSE06's, mostly for Si, Ge and GaN, and no gate oxide or silicon nitride was checked.", "levels": "Passed in HSE06 and DD-r²SCAN, and missed in the other two. 55 of 57 were found, and missed by 0.13 eV on average (10% of the gap), and by up to 0.67. DD-r²SCAN's missed by 0.13, HISS's by 0.18 and r²SCAN's by 0.28. Differences within a host missed by 0.14 eV, which is 90% of their mean size, though those over 0.2 eV had the right sign in 93% of pairs. The only three in oxides (Ga₂O₃ and ZnO) were all about 0.4 eV too shallow (34 to 71% of their depth). HSE06's gaps of GaN and AlN are 8% too narrow, and the other hybrids' 5 to 16% too wide. Oxides' gaps may be further off.", "relaxation_energies": "Missed. 20 were too large by 0.17 eV on average (53% of the measured mean), as an offset and not a factor, and the other hybrids' were larger still. In GaN about 0.07 eV of that comes from how the measured ones are defined. Changes within a host were good to 28%, and those over 0.1 eV had the right sign in 96% of pairs. Ten phonon energies were 37% too low, largely as they leave out the ions beyond the cell.", "light": "Missed. All 16 energies were too low, by 0.45 eV on average (17%; DD-r²SCAN's missed by 12% and HISS's by 11%) and by up to 1.3 in ZnO, though changes over 0.2 eV within a host all had the right sign. Ten widths in GaN were within 11% on average, but their order was unreliable.", "cross_sections": "Missed badly. 30 of 44 got a value. The 16 that release under three times their relaxation energy were off by a median factor of 10, and by up to 10⁵. The other 14 were off by a median factor of about 6,000, and by up to 10¹⁰ or more, nearly all too low, as were all 7 at attractive centres.", "barriers": "Missed. The cross-sections' own had a value for only 11, which missed by 0.02 eV on average, or as much as their size. Of the 16 classical barriers on the curves, 8 were under 0.1 eV, and the rest were 0.12 to 2.3 eV. So a high barrier or a small cross-section here doesn't show that the real capture is slow."}, "known_error": "A random sample, of 69 levels of 25 defects, was repeated in HSE06 in a cell about twice as large, at one k-point. In gaps over 2 eV the levels moved by 0.3% of the gap on average, the relaxation energies by 1.5% of their mean and the barriers by 5% of theirs. In narrower gaps those were 1.3%, 7% and 27%, the last mostly in a few cases. Cross-sections typically moved under twofold, but at worst by over 10⁵ (in Ge). By the later, fuller set of those repeats, about one in nine distances between the minima, and one in seven Huang–Rhys factors, moved by 10% or more. Searching 26 crossings in all coordinates changed their barriers by about 20% of their mean, and lowered 5 by over 0.1 eV. In a small cell, VASP's HSE06 repeated 172 sums of the two relaxation energies to 0.3% of their mean in the wider gaps, and to 0.5% in the narrower. In one more it ended in another electronic state, and was 55% higher. A barrier that rests on an extended curve is rough. Searching 61 defects again, with three times the random moves, found a lower state at 7 of their 183 stable charges (4%).", "definitions": "Q is the mass-weighted distance along the straight line from the higher charge's minimum (x = 0) to the lower's (x = 1). A charge's relaxation energy is its energy at the other's structure above its own minimum. Its phonon energy is from the cell's curvature along Q about that minimum, and its Huang–Rhys factor counts the phonons in its relaxation. A barrier on the curves is the least classical energy at which the two states meet, with the carrier at its band's edge. Tunnelling or a crossing off the line can make a real activation energy far lower, and a repulsive centre's field adds to it. Marcus's is (released − λ)²/4λ, for the mean relaxation energy λ, where the two are within twofold. A capture is inverted if it releases more than the final charge's relaxation energy. Light's energies are vertical ones, between the level and that band's edge. They're given where they lie in the gap and both charges keep the carrier on the defect, and don't show that it glows. A width is at half height, for a Gaussian. It takes one vibration along the line for all those in the cell, and so is narrower than they would give wherever soft and stiff ones both take part. A cross-section is for direct capture by many phonons alone, into one final structure, and is the coefficient over √(3kT/m), with the density-of-states mass. It leaves out capture through excited or hydrogen-like states, other vibrations, Auger capture and light, so a real one can be far larger. The carrier is taken to be in its band, though many oxides trap holes by themselves. A host's atom between the sites, with an empty site beside it, has sometimes just swung aside by about 1 Å, with its bonds whole. A small v is a vacancy.", "notes_with_values_in_HSE06_unless_they_name_another_method": ["Some of these results are doubtful; see the notes after them."], "band_gap_eV": {"HSE06": 3.21, "DD-r²SCAN": 3.69, "HISS": 4.06, "r²SCAN": 2.36}, "level_above_valence_band_eV": {"HSE06": 0.45, "DD-r²SCAN": 0.71, "HISS": 0.87, "r²SCAN": -0.06}, "distance_between_the_minima_u½Å": {"HSE06": 3.14, "DD-r²SCAN": 3.19, "HISS": 3.29, "r²SCAN": 2.89}, "longest_move_of_an_atom_Å": {"HSE06": 0.21, "DD-r²SCAN": 0.23, "HISS": 0.24, "r²SCAN": 0.19}, "part_of_each_relaxation_energy_from_ions_beyond_the_cell_eV": 0.14, "states": [{"charge": 2, "net_spin_μB": 1, "structure_in_HSE06": "One As lies on a 4-fold site of N, with 4 Ga at 2.25 to 2.33 Å. A 4-fold site of N is empty, 3.02 Å from the As.", "relaxation_is_a_rough_one_from_an_extended_curve_in": "r²SCAN", "relaxation_energy_eV": {"HSE06": 0.61, "DD-r²SCAN": 0.65, "HISS": 0.75, "r²SCAN": 0.48}, "phonon_energy_meV": {"HSE06": 20, "DD-r²SCAN": 21, "HISS": 22, "r²SCAN": 19}, "Huang_Rhys_factor": {"HSE06": 24.0, "DD-r²SCAN": 26.0, "HISS": 29.0, "r²SCAN": 19.0}}, {"charge": 1, "net_spin_μB": 0, "structure_in_HSE06": "One As lies on a 4-fold site of N, with 4 Ga at 2.26 to 2.29 Å. A 4-fold site of N is empty, 3.05 Å from the As.", "relaxation_energy_eV": {"HSE06": 0.79, "DD-r²SCAN": 0.83, "HISS": 0.91, "r²SCAN": 0.68}, "phonon_energy_meV": {"HSE06": 25, "DD-r²SCAN": 25, "HISS": 26, "r²SCAN": 24}, "Huang_Rhys_factor": {"HSE06": 28.0, "DD-r²SCAN": 29.0, "HISS": 31.0, "r²SCAN": 24.0}}], "electron_capture": {"reaction": "As_N–v_N(+2) + e⁻ → As_N–v_N(+1)", "centre": "attractive", "energy_released_eV": {"HSE06": 2.77, "DD-r²SCAN": 2.98, "HISS": 3.19, "r²SCAN": 2.43}, "barrier_rests_on_an_extended_curve_in": "r²SCAN", "Marcus's_barrier_eV": {"HSE06": 1.54, "DD-r²SCAN": 1.69, "HISS": 1.69, "r²SCAN": 1.49}, "emitted_light_eV": {"HSE06": 1.98, "DD-r²SCAN": 2.15, "HISS": 2.28, "r²SCAN": 1.75}, "its_width_at_0_K_eV": {"HSE06": 0.4, "DD-r²SCAN": 0.41, "HISS": 0.42, "r²SCAN": 0.38}, "absorbed_light_that_frees_the_carrier_eV": {"DD-r²SCAN": 3.63, "HISS": 3.94}, "doubts_on_the_cross_section": "In HSE06 the capture releases over three times its relaxation energy, where one vibration gives far too little, and other routes usually take over. An attractive centre often captures much faster through its hydrogen-like states.", "direct_multiphonon_cross_section_at_300_K_cm²": {"HSE06": 4.6e-24, "DD-r²SCAN": "under 1e-24", "HISS": "under 1e-24", "r²SCAN": 2.9e-22}, "in_HSE06": {"coupling_eV_per_u½Å": 0.098, "coupling_taken_at": "As_N–v_N(+2)", "Sommerfeld_factor_at_300_K": 15.0, "coefficient_at_300_K_cm³_per_s": 1.2e-16, "cross_section_cm²": {"150 K": "under 1e-24", "450 K": 3.7e-22}, "its_activation_energy_near_300_K_eV": 0.26}}, "hole_capture": {"reaction": "As_N–v_N(+1) + h⁺ → As_N–v_N(+2)", "centre": "repulsive", "energy_released_eV": {"HSE06": 0.45, "DD-r²SCAN": 0.71, "HISS": 0.87, "r²SCAN": -0.06}, "barrier_rests_on_an_extended_curve_in": "DD-r²SCAN and HISS", "barrier_on_the_curves_eV": {"HSE06": 0.01, "DD-r²SCAN": 0.0, "HISS": 0.01}, "Marcus's_barrier_eV": {"HSE06": 0.02, "DD-r²SCAN": 0.0, "HISS": 0.0, "r²SCAN": 0.18}, "emitted_light_eV": {"DD-r²SCAN": 0.06, "HISS": 0.12}, "absorbed_light_that_frees_the_carrier_eV": {"HSE06": 1.23, "DD-r²SCAN": 1.54, "HISS": 1.78, "r²SCAN": 0.61}, "direct_multiphonon_cross_section_at_300_K_cm²": {"HSE06": 7.2e-17, "DD-r²SCAN": 1.2e-16, "HISS": 1.1e-16, "r²SCAN": 4.1e-20}, "its_range_among_the_hybrids_in_decades": 0.2, "in_HSE06": {"coupling_eV_per_u½Å": 0.024, "coupling_taken_at": "As_N–v_N(+2)", "Sommerfeld_factor_at_300_K": 0.0056, "coefficient_at_300_K_cm³_per_s": 7.2e-10, "cross_section_cm²": {"150 K": 1.7e-17, "450 K": 1.3e-16}, "its_activation_energy_near_300_K_eV": 0.04}}, "agreement_between_methods": {"the_level_lies": {"in the gap's lower half": "HSE06, DD-r²SCAN and HISS", "outside the gap": "r²SCAN"}, "the_lower_barrier_on_the_curves_is": {"the hole's": "HSE06, DD-r²SCAN, HISS and r²SCAN"}, "the_electron's_capture_is": {"inverted": "HSE06, DD-r²SCAN, HISS and r²SCAN"}, "the_hole's_capture_is": {"not inverted": "HSE06 and r²SCAN", "inverted": "DD-r²SCAN and HISS"}, "range_of_λ_among_the_hybrids_as_percent_of_its_mean": 17}, "atoms_in_HSE06": {"orbital_that_takes_the_carrier": "By Löwdin's projections at x = 0.5 and one k-point, which can make like atoms differ, it has 16% on Ga1 (mostly p), 16% on Ga2 (mostly p), 13% on As1 (mostly p), 7% on Ga3 (mostly p) and 5% on Ga6 (mostly p), and 6% on the half of the atoms that is furthest from the defect.", "bonds_and_near_distances_that_change_most_Å_from_+2_to_+1": ["Ga1–Ga2 3.018 → 2.717", "Ga1–Ga6 3.577 → 3.281", "Ga1–Ga3 3.519 → 3.230", "Ga3–Ga2 3.560 → 3.298", "Ga1–N4 1.900 → 1.957", "Ga1–N3 1.898 → 1.954", "Ga2–N2 1.905 → 1.950", "Ga2–N1 1.910 → 1.953", "Ga7–As1 2.334 → 2.293"], "shortest_distances_between_a_vacancy's_neighbours_Å": ["Ga–Ga 3.02 → 2.72 (3.18 in the perfect crystal)", "Ga–Ga 3.52 → 3.23 (3.18 in the perfect crystal)", "Ga–Ga 3.56 → 3.30 (3.18 in the perfect crystal)", "Ga–Ga 3.58 → 3.28 (3.18 in the perfect crystal)", "Ga–Ga 3.60 → 3.34 (3.18 in the perfect crystal)", "Ga–Ga 3.72 → 3.50 (3.18 in the perfect crystal)"], "columns": "atom | place at x = 0, in Å from the defect's middle | move to x = 1, in Å | moments at x = 0 and 1, in μB | Bader charges likewise", "nearest_atoms": ["As1 | 0.74 1.31 -0.03 | 0.06 0.01 0.03 | 0.09 0.00 | -0.97 -1.02", "Ga1 | 0.92 -0.76 0.84 | -0.18 -0.07 -0.09 | 0.17 0.00 | 1.08 0.94", "Ga3 | -2.56 -0.24 0.77 | 0.11 -0.08 -0.04 | 0.07 0.00 | 1.54 1.50", "Ga4 | -1.00 2.52 0.79 | 0.03 -0.02 -0.02 | 0.00 0.00 | 1.51 1.49", "Ga5 | 0.85 1.45 -2.30 | 0.00 0.00 0.03 | 0.00 0.00 | 1.54 1.52", "Ga6 | -0.72 -1.30 -2.29 | 0.00 -0.01 0.14 | 0.06 0.00 | 1.57 1.53", "Ga7 | 2.64 2.43 0.76 | 0.01 0.02 0.00 | 0.03 0.00 | 1.51 1.50", "N1 | -0.74 -3.15 2.62 | 0.00 0.00 0.00 | 0.05 0.00 | -1.66 -1.68", "N2 | 0.87 -4.07 0.02 | -0.01 0.00 0.01 | 0.05 0.00 | -1.66 -1.68", "N3 | 2.50 -1.43 0.02 | -0.04 0.01 0.00 | 0.02 0.00 | -1.66 -1.66", "N4 | 0.86 -0.47 2.72 | -0.03 0.00 -0.04 | 0.02 0.00 | -1.66 -1.66"]}, "curves_in_HSE06": {"columns": "x | Q in u½Å | the cell's energy in eV above its own minimum, of As_N–v_N(+2) | of As_N–v_N(+1). Brackets mark a point that the curve leaves out, as one charge's electrons are changing their state there or before it, and a dash one that wasn't obtained.", "points": ["-2.36 | -7.42 | 2.581 | (5.475)", "-1.71 | -5.38 | 1.391 | 3.948", "-1.11 | -3.49 | 0.596 | 2.566", "-0.54 | -1.69 | 0.141 | 1.443", "0.00 | 0.00 | 0.000 | 0.642", "0.25 | 0.79 | 0.030 | 0.370", "0.50 | 1.57 | 0.120 | 0.168", "0.75 | 2.36 | 0.266 | 0.043", "1.00 | 3.14 | 0.462 | 0.000", "1.45 | 4.56 | (0.765) | 0.153", "1.89 | 5.93 | – | 0.619", "2.31 | 7.26 | – | 1.423", "2.73 | 8.58 | – | 2.631"]}, "host_crystal": {"primitive_cell_Å": ["3.1839 0.0000 0.0000", "-1.5920 2.7574 0.0000", "0.0000 0.0000 5.1846"], "supercell_matrix": [[3, -1, 1], [-2, -3, 2], [1, -2, -2]], "nearest_image_Å": 12.6, "means_over_directions_in_r²SCAN": {"optical_permittivity": 5.43, "static_permittivity": 9.95, "mean_longitudinal_optical_phonon_meV": 91}, "masses_of_one_band_and_valley_in_HSE06": {"electron": {"density_of_states": 0.2, "harmonic_mean": 0.2}, "hole": {"density_of_states": 1.4, "harmonic_mean": 0.51}}}, "notes_on_the_results": {"notes_with_values_in_HSE06_unless_they_name_another_method": ["As_N–v_N(+2) is never the lowest charge (a negative U), by at least 0.04 eV: +3 and +1 are equal at 0.48 eV from the valence band's edge.", "In r²SCAN the level lies outside the gap, so one of the two charges would give up its carrier to a band."]}, "run_times": ["HSE06 relaxation and search for lower electronic states in our DFT code, 3 runs (155 atoms): 22 to 24 s each on one H100.", "HSE06 in our DFT code: both charges' relaxations, the points of both curves, and the searches for lower electronic states (155 atoms): 175 s on one H100.", "HSE06 relaxation of the perfect supercell, and band edges in the primitive cell, in our DFT code (156 atoms): 19 s on one H200.", "HSE06 electron–phonon couplings with the band edges in our DFT code (155 atoms): 121 s on one H100.", "DD-r²SCAN in our DFT code: both charges' relaxations, the points of both curves, and the searches for lower electronic states (155 atoms): 216 s on one H100.", "DD-r²SCAN relaxation of the perfect supercell, and band edges in the primitive cell, in our DFT code (156 atoms): 17 s on one H200.", "HISS in our DFT code: both charges' relaxations, the points of both curves, and the searches for lower electronic states (155 atoms): 226 s on one H100.", "HISS relaxation of the perfect supercell, and band edges in the primitive cell, in our DFT code (156 atoms): 28 s on one H200.", "r²SCAN in our DFT code: both charges' relaxations, the points of both curves, and the searches for lower electronic states (155 atoms): 849 s on 32 vCPUs (AMD EPYC 9755).", "r²SCAN relaxation of the perfect supercell, and band edges in the primitive cell, in our DFT code (156 atoms): 12 s on one H200."]}